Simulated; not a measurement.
{"series": "Core levels of the products of the adsorption of TaCl5 on the close-packed faces of bare metals", "what_changes": "the metal", "about": "These values are gathered from the members' own records, and the series may have further members that aren't given here. A pair of members is compared in the methods that have both. The methods disagree on it if two put it in opposite orders, each by more than any stated margin, and it's otherwise too close to tell if one is within that margin. Signs are counted likewise. A percentage is null where the mean size is within the margin. Agreement between methods doesn't show that they're right.", "quantities": [{"quantity": "Ta 4f7/2 binding energy from the Fermi level, in eV", "methods_and_checks": ["Plane-wave PAW DFT in VASP 6.6.1, as the difference of total energies with and without a core hole, corrected on a surface for the hole's periodic images. Each functional takes the same structure, which r²SCAN+rVV10 in our DFT code relaxed, mostly from a learned potential's proposal. Each element's binding energies are tied to one measured line, so the functionals' agreement on their size shows little, and it's their changes between members that test them. The runs have a frozen core, and on our test molecules r²SCAN's 2p shifts of Al, Si, P and S were on average 6 to 7% larger than all-electron PySCF's, by up to 0.6 eV, and some metals' were off by as large a share or more. A small shift whose initial- and final-state parts nearly cancel can be off by a larger one. A member with unlike atoms of an element gives the sort that its note names. Unless the quantity names an element, that atom can be of another element from one member to the next, as the one that binds comes first. Outside metals each face has its own zero, its vacuum level, so a change of binding energy between faces includes that of their potentials, and spectra wouldn't show it as it stands. Members can differ in their site and coverage, and their own records have the known errors."], "members": [{"member": "bare Mo(110)", "note": "4f7/2 of Ta in Cl3Ta, bonded to 3 Cl, and to 4 Mo of the surface; its sort is unchecked against measurements", "r²SCAN": 23.61, "RPBE": 23.45, "PBEsol": 23.41}, {"member": "bare Ta(110)", "note": "4f7/2 of Ta in Cl3Ta, bonded to 3 Cl, and to 4 Ta of the surface; its sort is unchecked against measurements", "r²SCAN": 22.89, "RPBE": 22.81, "PBEsol": 22.82}, {"member": "bare W(110)", "note": "4f7/2 of Ta in Cl4Ta, bonded to 4 Cl, and to 4 W of the surface; its sort is unchecked against measurements", "r²SCAN": 23.7, "RPBE": 23.51, "PBEsol": 23.47}], "agreement": {"margin": 0.1, "all methods": {"on_each_member's_sign": {"agree": 3, "disagree": 0}, "on_each_pair's_order": {"agree": 2, "disagree": 0, "too_close_to_tell": 1}}, "RPBE against r²SCAN": {"on_each_member's_sign": {"agree": 3, "disagree": 0}, "on_each_pair's_order": {"agree": 2, "disagree": 0, "too_close_to_tell": 1}, "mean_difference": -0.143, "mean_absolute_difference_as_percent_of_the_mean_size": 0.6, "mean_absolute_difference_in_changes_between_members_as_percent_of_their_mean_size": 13.6}, "PBEsol against r²SCAN": {"on_each_member's_sign": {"agree": 3, "disagree": 0}, "on_each_pair's_order": {"agree": 2, "disagree": 0, "too_close_to_tell": 1}, "mean_difference": -0.167, "mean_absolute_difference_as_percent_of_the_mean_size": 0.7, "mean_absolute_difference_in_changes_between_members_as_percent_of_their_mean_size": 19.8}}}, {"quantity": "shift from free TaCl5's Ta bonded to 5 Cl, in eV", "methods_and_checks": ["Plane-wave PAW DFT in VASP 6.6.1, as the difference of total energies with and without a core hole, corrected on a surface for the hole's periodic images. Each functional takes the same structure, which r²SCAN+rVV10 in our DFT code relaxed, mostly from a learned potential's proposal. Each element's binding energies are tied to one measured line, so the functionals' agreement on their size shows little, and it's their changes between members that test them. The runs have a frozen core, and on our test molecules r²SCAN's 2p shifts of Al, Si, P and S were on average 6 to 7% larger than all-electron PySCF's, by up to 0.6 eV, and some metals' were off by as large a share or more. A small shift whose initial- and final-state parts nearly cancel can be off by a larger one. A member with unlike atoms of an element gives the sort that its note names. Unless the quantity names an element, that atom can be of another element from one member to the next, as the one that binds comes first. Outside metals each face has its own zero, its vacuum level, so a change of binding energy between faces includes that of their potentials, and spectra wouldn't show it as it stands. Members can differ in their site and coverage, and their own records have the known errors."], "members": [{"member": "bare Mo(110)", "note": "4f7/2 of Ta in Cl3Ta, bonded to 3 Cl, and to 4 Mo of the surface; counted from free TaCl5's Ta bonded to 5 Cl; its sort is unchecked against measurements", "r²SCAN": -5.61, "RPBE": -5.41, "PBEsol": -5.1}, {"member": "bare Ta(110)", "note": "4f7/2 of Ta in Cl3Ta, bonded to 3 Cl, and to 4 Ta of the surface; counted from free TaCl5's Ta bonded to 5 Cl; its sort is unchecked against measurements", "r²SCAN": -6.07, "RPBE": -5.83, "PBEsol": -5.55}, {"member": "bare W(110)", "note": "4f7/2 of Ta in Cl4Ta, bonded to 4 Cl, and to 4 W of the surface; counted from free TaCl5's Ta bonded to 5 Cl; its sort is unchecked against measurements", "r²SCAN": -5.23, "RPBE": -5.1, "PBEsol": -4.86}], "agreement": {"margin": 0.1, "all methods": {"on_each_member's_sign": {"agree": 3, "disagree": 0}, "on_each_pair's_order": {"agree": 3, "disagree": 0}}, "RPBE against r²SCAN": {"on_each_member's_sign": {"agree": 3, "disagree": 0}, "on_each_pair's_order": {"agree": 3, "disagree": 0}, "mean_difference": 0.19, "mean_absolute_difference_as_percent_of_the_mean_size": 3.4, "mean_absolute_difference_in_changes_between_members_as_percent_of_their_mean_size": 13.1}, "PBEsol against r²SCAN": {"on_each_member's_sign": {"agree": 3, "disagree": 0}, "on_each_pair's_order": {"agree": 3, "disagree": 0}, "mean_difference": 0.467, "mean_absolute_difference_as_percent_of_the_mean_size": 8.3, "mean_absolute_difference_in_changes_between_members_as_percent_of_their_mean_size": 17.9}}}, {"quantity": "Cl 2p3/2 binding energy from the Fermi level, in eV", "methods_and_checks": ["Plane-wave PAW DFT in VASP 6.6.1, as the difference of total energies with and without a core hole, corrected on a surface for the hole's periodic images. Each functional takes the same structure, which r²SCAN+rVV10 in our DFT code relaxed, mostly from a learned potential's proposal. Each element's binding energies are tied to one measured line, so the functionals' agreement on their size shows little, and it's their changes between members that test them. The runs have a frozen core, and on our test molecules r²SCAN's 2p shifts of Al, Si, P and S were on average 6 to 7% larger than all-electron PySCF's, by up to 0.6 eV, and some metals' were off by as large a share or more. A small shift whose initial- and final-state parts nearly cancel can be off by a larger one. A member with unlike atoms of an element gives the sort that its note names. Unless the quantity names an element, that atom can be of another element from one member to the next, as the one that binds comes first. Outside metals each face has its own zero, its vacuum level, so a change of binding energy between faces includes that of their potentials, and spectra wouldn't show it as it stands. Members can differ in their site and coverage, and their own records have the known errors."], "members": [{"member": "bare Mo(110)", "note": "2p3/2 of Cl, bonded to 3 Mo of the surface; its sort is unchecked against measurements", "r²SCAN": 199.43, "RPBE": 199.46, "PBEsol": 199.51}, {"member": "bare Ta(110)", "note": "2p3/2 of Cl, bonded to 4 Ta of the surface; its sort is unchecked against measurements", "r²SCAN": 199.88, "RPBE": 199.87, "PBEsol": 199.89}, {"member": "bare W(110)", "note": "2p3/2 of Cl, bonded to 3 W of the surface; its sort is unchecked against measurements", "r²SCAN": 199.52, "RPBE": 199.57, "PBEsol": 199.6}], "agreement": {"margin": 0.1, "all methods": {"on_each_member's_sign": {"agree": 3, "disagree": 0}, "on_each_pair's_order": {"agree": 2, "disagree": 0, "too_close_to_tell": 1}}, "RPBE against r²SCAN": {"on_each_member's_sign": {"agree": 3, "disagree": 0}, "on_each_pair's_order": {"agree": 2, "disagree": 0, "too_close_to_tell": 1}, "mean_difference": 0.0233, "mean_absolute_difference_as_percent_of_the_mean_size": 0.0, "mean_absolute_difference_in_changes_between_members_as_percent_of_their_mean_size": 13.3}, "PBEsol against r²SCAN": {"on_each_member's_sign": {"agree": 3, "disagree": 0}, "on_each_pair's_order": {"agree": 2, "disagree": 0, "too_close_to_tell": 1}, "mean_difference": 0.0567, "mean_absolute_difference_as_percent_of_the_mean_size": 0.0, "mean_absolute_difference_in_changes_between_members_as_percent_of_their_mean_size": 15.6}}}, {"quantity": "shift from free TaCl5's Cl bonded to Ta, in eV", "methods_and_checks": ["Plane-wave PAW DFT in VASP 6.6.1, as the difference of total energies with and without a core hole, corrected on a surface for the hole's periodic images. Each functional takes the same structure, which r²SCAN+rVV10 in our DFT code relaxed, mostly from a learned potential's proposal. Each element's binding energies are tied to one measured line, so the functionals' agreement on their size shows little, and it's their changes between members that test them. The runs have a frozen core, and on our test molecules r²SCAN's 2p shifts of Al, Si, P and S were on average 6 to 7% larger than all-electron PySCF's, by up to 0.6 eV, and some metals' were off by as large a share or more. A small shift whose initial- and final-state parts nearly cancel can be off by a larger one. A member with unlike atoms of an element gives the sort that its note names. Unless the quantity names an element, that atom can be of another element from one member to the next, as the one that binds comes first. Outside metals each face has its own zero, its vacuum level, so a change of binding energy between faces includes that of their potentials, and spectra wouldn't show it as it stands. Members can differ in their site and coverage, and their own records have the known errors."], "members": [{"member": "bare Mo(110)", "note": "2p3/2 of Cl, bonded to 3 Mo of the surface; counted from free TaCl5's Cl bonded to Ta (the mean of 5 such atoms, at 205.97 eV in r²SCAN, which lie from 205.54 to 206.26); its sort is unchecked against measurements", "r²SCAN": -1.9, "RPBE": -1.95, "PBEsol": -1.72}, {"member": "bare Ta(110)", "note": "2p3/2 of Cl, bonded to 4 Ta of the surface; counted from free TaCl5's Cl bonded to Ta (the mean of 5 such atoms, at 205.97 eV in r²SCAN, which lie from 205.54 to 206.26); its sort is unchecked against measurements", "r²SCAN": -1.2, "RPBE": -1.32, "PBEsol": -1.19}, {"member": "bare W(110)", "note": "2p3/2 of Cl, bonded to 3 W of the surface; counted from free TaCl5's Cl bonded to Ta (the mean of 5 such atoms, at 205.97 eV in r²SCAN, which lie from 205.54 to 206.26); its sort is unchecked against measurements", "r²SCAN": -1.53, "RPBE": -1.61, "PBEsol": -1.45}], "agreement": {"margin": 0.1, "all methods": {"on_each_member's_sign": {"agree": 3, "disagree": 0}, "on_each_pair's_order": {"agree": 3, "disagree": 0}}, "RPBE against r²SCAN": {"on_each_member's_sign": {"agree": 3, "disagree": 0}, "on_each_pair's_order": {"agree": 3, "disagree": 0}, "mean_difference": -0.0833, "mean_absolute_difference_as_percent_of_the_mean_size": 5.4, "mean_absolute_difference_in_changes_between_members_as_percent_of_their_mean_size": 10.0}, "PBEsol against r²SCAN": {"on_each_member's_sign": {"agree": 3, "disagree": 0}, "on_each_pair's_order": {"agree": 3, "disagree": 0}, "mean_difference": 0.09, "mean_absolute_difference_as_percent_of_the_mean_size": 5.8, "mean_absolute_difference_in_changes_between_members_as_percent_of_their_mean_size": 24.3}}}, {"quantity": "shift from the substrate's own line, of a surface atom that the species has changed, in eV", "methods_and_checks": ["Plane-wave PAW DFT in VASP 6.6.1, as the difference of total energies with and without a core hole, corrected on a surface for the hole's periodic images. Each functional takes the same structure, which r²SCAN+rVV10 in our DFT code relaxed, mostly from a learned potential's proposal. Each element's binding energies are tied to one measured line, so the functionals' agreement on their size shows little, and it's their changes between members that test them. The runs have a frozen core, and on our test molecules r²SCAN's 2p shifts of Al, Si, P and S were on average 6 to 7% larger than all-electron PySCF's, by up to 0.6 eV, and some metals' were off by as large a share or more. A small shift whose initial- and final-state parts nearly cancel can be off by a larger one. A member with unlike atoms of an element gives the sort that its note names. Unless the quantity names an element, that atom can be of another element from one member to the next, as the one that binds comes first. Outside metals each face has its own zero, its vacuum level, so a change of binding energy between faces includes that of their potentials, and spectra wouldn't show it as it stands. Members can differ in their site and coverage, and their own records have the known errors."], "members": [{"member": "bare Mo(110)", "note": "3d5/2 of surface Mo bonded to 10 Mo, and to Cl of the species; its sort is unchecked against measurements", "r²SCAN": -0.15, "RPBE": -0.17, "PBEsol": -0.16}, {"member": "bare Ta(110)", "note": "4f7/2 of surface Ta bonded to 10 Ta, and to Cl of the species; its sort is unchecked against measurements", "r²SCAN": 0.52, "RPBE": 0.49, "PBEsol": 0.49}, {"member": "bare W(110)", "note": "4f7/2 of surface W bonded to 10 W, and to Cl and Ta of the species; its sort is unchecked against measurements", "r²SCAN": -0.04, "RPBE": -0.02, "PBEsol": -0.01}], "agreement": {"margin": 0.1, "all methods": {"on_each_member's_sign": {"agree": 2, "disagree": 0, "too_close_to_tell": 1}, "on_each_pair's_order": {"agree": 3, "disagree": 0}}, "RPBE against r²SCAN": {"on_each_member's_sign": {"agree": 2, "disagree": 0, "too_close_to_tell": 1}, "on_each_pair's_order": {"agree": 3, "disagree": 0}, "mean_difference": -0.01, "mean_absolute_difference_as_percent_of_the_mean_size": 9.9, "mean_absolute_difference_in_changes_between_members_as_percent_of_their_mean_size": 7.5}, "PBEsol against r²SCAN": {"on_each_member's_sign": {"agree": 2, "disagree": 0, "too_close_to_tell": 1}, "on_each_pair's_order": {"agree": 3, "disagree": 0}, "mean_difference": -0.00333, "mean_absolute_difference_as_percent_of_the_mean_size": 9.9, "mean_absolute_difference_in_changes_between_members_as_percent_of_their_mean_size": 9.0}}}]}